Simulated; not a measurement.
{"formula": "CaAg2Sn2", "space_group": "C2/m", "property": "relaxed structure and formation energy", "method": {"name": "r²SCAN", "program": "dft", "known_error": "On alloys and other crystals with few anions or none in our tests, it missed measured formation enthalpies by 0.05 eV per atom and volumes by 1.5% on average. Its competing phases and elements may have used any of our builds. Put on one zero, their energies agreed within 0.13 meV per atom in nine of ten, but about one magnetic run in fifty ended in another state."}, "notes": ["The values with spin–orbit coupling rest on a further run, with no atom moved. All the others leave it out.", "The hull is built from a list of measured and predicted phases of these elements, in the same method. Most of those were relaxed by a learned potential and then loosely by DFT, which in a few left the potential's cell as it was.", "In our tests the cohesive energies of 22 transition metals missed by 0.4 eV per atom on average, and a compound carries its elements' errors in proportion.", "The states at the Fermi level are averaged over about 0.1 eV.", "The formation energy is relative to fcc Ca, fcc Ag and grey Sn.", "r²SCAN puts grey tin, the reference for Sn, about 0.1 eV per atom too far below white tin, the metal (against the real difference in Mehl et al., arXiv:2010.07168). So a metal's formation energy can be about 0.1 eV too high for each Sn atom, as our fit to measured intermetallics also finds, with a wide scatter. That changes its energy above the hull only where elemental Sn is a competing phase."], "values": {"formation_energy_eV_per_atom": -0.3, "energy_above_hull_meV_per_atom": 40, "cohesive_energy_eV_per_atom": 3.17, "band_gap_eV": 0.0, "states_at_fermi_level_per_eV_per_atom": 0.34, "unenhanced_sommerfeld_coefficient_mJ_per_K2_per_mol_of_atoms": 0.8, "density_g_per_cm3": 6.69, "volume_Å3_per_atom": 24.49, "magnetic_order": "none", "formation_energy_with_spin_orbit_eV_per_atom": -0.3, "band_gap_with_spin_orbit_eV": 0.0, "states_at_fermi_level_with_spin_orbit_per_eV_per_atom": 0.34, "dimensions_of_bonding": 3, "is_polar": false, "nearest_neighbours_Å": {"Ag–Sn": 2.77, "Sn–Sn": 2.77, "Ca–Sn": 3.48}, "neighbours": {"Ca": "8 Sn (4 at 3.48 and 4 at 3.49 Å) and 8 Ag (2 at 3.72, 4 at 3.74 and 2 at 3.78 Å)", "Ag": "4 Sn (2 at 2.77 and 2 at 2.78 Å), 4 Ag (2 at 3.16 and 2 at 3.24 Å) and 4 Ca (1 at 3.72, 2 at 3.74 and 1 at 3.78 Å)", "Sn": "1 Sn at 2.77 Å, 4 Ag (2 at 2.77 and 2 at 2.78 Å) and 4 Ca (2 at 3.48 and 2 at 3.49 Å)"}, "lowest_mixture_of_other_formulas": [{"formula": "CaAgSn", "space_group": "Imm2", "share_of_atoms": 0.6, "formation_energy_eV_per_atom": -0.566, "structure_is_by_analogy": true}, {"formula": "Ag", "share_of_atoms": 0.2}, {"formula": "Sn", "share_of_atoms": 0.2}], "energy_above_that_mixture_meV_per_atom": 40}, "structure": {"cell": {"a": 12.749, "b": 4.525, "c": 4.531, "beta": 110.46}, "sites": [["Ca", "2a", 0, 0, 0], ["Ag", "4i", 0.2503, 0, 0.7569], ["Sn", "4i", 0.3843, 0, 0.3884]], "relaxed_in": "r²SCAN", "before_relaxation": {"source": "a guess, made by putting other elements into another crystal's structure, and relaxing or resizing it with learned potentials", "space_group": "C2/m", "cell": {"a": 12.314, "b": 4.573, "c": 4.731, "beta": 111.97}, "sites": [["Ca", "2a", 0, 0, 0], ["Ag", "4i", 0.2512, 0, 0.8034], ["Sn", "4i", 0.3794, 0, 0.4286]]}}, "notes_on_the_results": {"notes": ["DFT reaches this structure both by itself and after a learned potential has taken the relaxation's first steps. No distortion of lower symmetry was looked for, except any that an order of spins or orbitals brings, so the crystal may be unstable against one.", "The crystal's structure is within 0.1 Å of space group I4/mmm.", "No other structure of this formula was found to lie lower.", "No lower state came from starting with parallel spins."]}, "run_times": {"relaxation_and_ground_state": ["The learned potential PET-MAD, first guess at the structure, which DFT may not use (5 atoms): 13 s on 4 vCPUs (Intel Xeon).", "r²SCAN single point, 5 runs (5 atoms): from 11 s (75 k-points, spin-polarised) to 23 s (256 k-points, spin-polarised, light settings) on 4 vCPUs, summing to 84 s.", "r²SCAN relaxation, 2 runs (5 atoms): 20 s (320 k-points, 8 steps) and 33 s (880 k-points, 7 steps) on 16 vCPUs (Intel Xeon).", "r²SCAN relaxation (5 atoms, 120 k-points, 6 steps): 19 s on 4 vCPUs (AMD EPYC).", "r²SCAN single point with band energies (5 atoms, 405 k-points, bands at 432 k-points): 9 s on 16 vCPUs (Intel Xeon).", "r²SCAN single point with density of states (5 atoms, 147 k-points, 1,176-point k-mesh for the density of states): 21 s on 4 vCPUs (Intel Xeon).", "r²SCAN+SOC single point with density of states (5 atoms, 147 k-points, 1,176-point k-mesh for the density of states): 43 s on 16 vCPUs (Intel Xeon).", "Together these used 37 vCPU-minutes."]}}